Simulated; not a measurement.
{"formula": "CH5N3", "space_group": "P2_12_12_1", "property": "orbital make-up of the electronic states", "method": {"name": "r²SCAN+rVV10, with Löwdin's projections of the states", "program": "our DFT code", "known_error": "In our tests on 61 crystals, our DFT code and VASP agreed within 0.05 eV on a centre and 1 point on a share nine times in ten, but another choice of orbitals often changes a share by 10 to 60% of itself, and typically moves a centre by 0.1 eV, or by 0.3 for an early metal's d and 0.7 for a metal's p."}, "notes": ["Our DFT code projects the states on free atoms' orbitals, made orthogonal by Löwdin's method, and our own script averages over energy, so counts and shares are approximate.", "A shell's centre is the mean energy of the middle 80% of its filled states, over all its element's atoms, and its marks are the means around their 10% and 90% points. Its count includes its share of the bonds, so a formally empty shell has one too.", "What a shell has below the lowest energy that is counted, as in the 2s bands of N, O and F, is left out, so its count can be short.", "Energies are from the valence-band top, and states are counted down to −12 eV. A shell may have gaps between its marks, so its centre is a mean and needn't be a level. Weight in a distant band can pull a mark far out, and the centre too.", "The shares of the highest filled and the lowest empty state are means over any states that are degenerate with them. Those within 0.3 eV can differ, since a flatter band nearby can outweigh that state.", "The remaining notes are on the crystal's structure and ground state.", "In a crystal of molecules, the gap in r²SCAN+rVV10 was typically 35 to 45% narrower than by G₀W₀ in our tests."], "caution": "Some of these results are doubtful; see the notes after them.", "values": {"filled_shells": {"C 2p": {"electrons_per_atom": 2.0, "centre_eV": -4.14, "lower_mark_eV": -6.9, "upper_mark_eV": -2.6}, "H 1s": {"electrons_per_atom": 0.5, "centre_eV": -7.73, "lower_mark_eV": -8.4, "upper_mark_eV": -6.1}, "N 2p": {"electrons_per_atom": 4.1, "centre_eV": -4.69, "lower_mark_eV": -8.1, "upper_mark_eV": -0.3}}, "shares_within_0.3_eV_of_the_valence_band_top_percent": {"N 2p": 97, "H 1s": 1, "the rest": 2}, "shares_within_0.3_eV_of_the_conduction_band_bottom_percent": {"C 2p": 30, "N 2p": 23, "H 1s": 22, "the rest": 25}, "shares_of_the_highest_filled_state_percent": {"N 2p": 98, "H 1s": 1, "the rest": 1}, "shares_of_the_lowest_empty_state_percent": {"H 1s": 43, "N 2p": 2, "C 2p": 2, "the rest": 53}}, "structure": {"cell": {"a": 6.363, "b": 6.463, "c": 7.135}, "sites": [["C", "4a", 0.2364, 0.0197, 0.2108], ["H", "4a", 0.1023, 0.1536, 0.8728], ["H", "4a", 0.1096, 0.5802, 0.9151], ["H", "4a", 0.1406, 0.5158, 0.4246], ["H", "4a", 0.181, 0.4106, 0.0834], ["H", "4a", 0.2203, 0.3437, 0.5889], ["N", "4a", 0.1078, 0.1462, 0.172], ["N", "4a", 0.1237, 0.1194, 0.7344], ["N", "4a", 0.2323, 0.5347, 0.0031]], "relaxed_in": "r²SCAN+rVV10", "starting_structure": "a calculated one from the Materials Project"}, "ground_state": {"method": "r²SCAN+rVV10", "program": "our DFT code", "energy_above_hull_meV_per_atom": 85, "magnetic_order": "none"}, "notes_on_the_results": {"notes": ["The rest of the states lies in shells that aren't named, such as most elements' outer s, or in no orbital, as between the atoms. At the lowest empty state it is so large that the named shells are a poor description."]}, "run_times": {"this_property": ["Our DFT code, r²SCAN+rVV10 single point with density of states (36 atoms, 4×4×4 k-mesh, 648-point k-mesh for the density of states): 28 s on 16 vCPUs (AMD EPYC)."]}}